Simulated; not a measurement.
{"formula": "ZrPd2", "space_group": "I4/mmm", "property": "phonon-limited electrical resistivity", "method": {"name": "Harmonic phonons and their coupling to the electrons by linear response in r²SCAN, without spin–orbit coupling, and then the Boltzmann equation, whose result our own script scales to the converged plasma energy", "program": "dft", "known_error": "In our tests it gave 0.35 to 1.6 times the measured resistivities of 37 compounds, and typically 0.85 times."}, "notes": ["The mesh of phonons stands for a supercell 13 Å wide. The electrons' smearing of 0.4 eV, with which the phonons were calculated, can hide a weak charge-density wave. For the sums over the Fermi surface, the phonons and their coupling were interpolated onto a much denser mesh.", "The resistivity that is given without an axis is the inverse of the conductivity's mean over directions, the mean free path is a mean too, and the plasma energy a root mean square.", "In our tests on 20 superconductors, λ in r²SCAN was typically 1.5 times the value inferred from experiment."], "caution": "Some of these results are doubtful; see the notes after them.", "values": {"resistivity_300K_microohm_cm": 16, "resistivity_by_axis_300K_microohm_cm": {"a": 13, "c": 25}, "resistivity_rise_300K_percent_per_K": 0.35, "resistivity_77K_microohm_cm": 3.0, "resistivity_of_8nm_wire_along_best_of_three_axes_300K_microohm_cm": 27, "current_weighted_mean_free_path_300K_nm": 9.7, "drude_lifetime_300K_fs": 15, "electronic_thermal_conductivity_by_wiedemann_franz_300K_W_per_m_K": 46, "plasma_energy_eV": 4.5, "plasma_energy_by_axis_eV": {"a": 4.9, "c": 3.5}, "root_mean_square_fermi_speed_1e6_m_per_s": 0.48, "states_of_both_spins_at_fermi_level_per_eV_per_atom": 0.58, "electron_phonon_coupling_lambda": 0.3, "transport_electron_phonon_coupling": 0.28, "phonon_energy_below_which_half_of_the_transport_coupling_lies_meV": 13, "phonon_energy_below_which_half_of_the_resistivity_at_77K_lies_meV": 10}, "structure": {"cell": {"a": 3.443, "c": 8.688}, "sites": [["Zr", "2a", 0, 0, 0], ["Pd", "4e", 0, 0, 0.3376]], "relaxed_in": "r²SCAN", "starting_structure": "a calculated one from the Materials Project"}, "ground_state": {"method": "r²SCAN", "program": "dft", "energy_above_hull_meV_per_atom": 12, "magnetic_order": "none"}, "notes_on_the_results": {"notes": ["In μΩ cm, the resistivity is 1207 times the transport coupling, λ_tr, over the square of the plasma energy in eV, times 0.97 for how fully 300 K excites the phonons, and times 0.97 for the rest: the current favours the states that scatter least, and the bands change within kT of the Fermi level. The rise with temperature and the value at 77 K are by Ziman's formula, which at 77 K lay 10 to 80% above the full Boltzmann equation in our tests.", "The wire is a square one along a, the best of three directions at right angles, whose walls scatter every electron diffusely. Wires in other directions may differ: in our two tests on cubic metals, they gave up to 7% more in NiAl, and about twice as much in ReO₃.", "The mean free path isn't scaled to the converged plasma energy, and its convergence with the mesh for the Fermi surface wasn't checked. With an eighth of the points on the mesh for the Fermi surface, the resistivity comes out within 1%, and the wire's differs by 1%. The full mesh's density of states is within 3% of the converged one. The phonons' own mesh wasn't refined. At q = (0.5, 0, 0.5) in the reciprocal axes of the cell that is given, where a distortion would double the primitive cell, the phonons are merely interpolated, so an instability there could be missed."]}, "run_times": {"this_property": ["r²SCAN single point (3 atoms, 200 k-points): 5 s on 4 vCPUs (AMD EPYC).", "r²SCAN relaxation (3 atoms, 864 k-points, 4 steps): 9 s on 4 vCPUs (AMD EPYC).", "r²SCAN relaxation (3 atoms, 4,000 k-points, 4 steps): 7 s on 16 vCPUs (AMD EPYC).", "r²SCAN DFPT electron–phonon coupling with its ground state, Boltzmann resistivity and Eliashberg equations (3 atoms, 864 k-points, 32-point q-mesh, 16,384-point fine k- and q-mesh): 21 min on 16 vCPUs (AMD EPYC).", "Together these used 5.6 vCPU-hours."]}}